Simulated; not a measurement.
{"fragment": "SiH2Cl", "formula": "SiH2Cl", "covered_by": "Si*, 21 in the cell, or 13.7 a nm²", "face": "NbSi₂(10-12)", "about": "Part of a network of reactions for the thermal atomic layer deposition of NbSi2 on itself. The slab was cut from the crystal at rev-vdW-DF2's lattice (a = 4.810, c = 6.607 Å), and is 7.6 Å thick, with its lowest 52% of atoms held and Si outermost. In rev-vdW-DF2 it had the lowest surface energy, by only 1 to 3%, of 24 endings of 6 low-index faces that aren't polar, each in its smallest cell, at chemical potentials midway between those of the film's equilibria with its two neighbouring solids. In rev-vdW-DF2's tests of this slab with Cl, CO and an adatom, a finer k-mesh than the energies' moved an energy of adsorption by up to 0.006 eV (0.5%), a wider cell (where the site was the same) by 0.01 eV (1.0%), and more held layers by 0.03 eV (2.5%), where the percentages are of those energies' mean size.", "method": "Plane-wave PAW DFT in our DFT code. rev-vdW-DF2 made the structures and vibrations, from starts that learned potentials proposed, and r²SCAN+rVV10, optB88-vdW and RPBE are single points on those structures. optB88-vdW is close kin to rev-vdW-DF2, so their agreement shows little. RPBE has no dispersion, so it binds large fragments too weakly, to the slab and to each other. A star marks what is adsorbed. Energies are electronic, with no zero-point energy unless they say so. PET-MAD ran with D3 dispersion. The slab is Nb27Si60, with its lowest 45 atoms held, in a cell of 1.53 nm² by 27.5 Å, with a dipole correction. Its k-mesh is 2×2 shifted for structures and 3×3 shifted for energies, which are extrapolated from a Gaussian smearing of 0.2 eV. Each energy had a search for lower electronic states. rev-vdW-DF2's also tested for a magnet, and the other methods have spin only where it found one. In a bond or a structure the slab's atoms are marked (s) and the layer's (l), and z is from the slab's highest atom under the layer alone. Atoms count as bonded within 1.22 times the sum of their covalent radii plus 0.1 Å, and hollows of different stacking aren't told apart. Wavenumbers are with the slab held still, so by the reduced mass the stretch of a bond to one of its atoms is too low, by up to about half where that atom is much the lighter. The layer is held still too, so the stretch of a heavy atom's bond to one of its light atoms can be several times too low. The layer serves as the surface. Its atoms stay near their places in the lowest arrangement found in which all touch the slab, and none of the slab's moves by over about 1.8 Å. Each energy is taken against that layer alone. Whatever the equation names is added to the whole layer. Whether such a layer would form, or last at a process's temperature, isn't tested here.", "the_layer_alone_in_rev-vdW-DF2": {"copies_by_their_bonds": {"Si to 1 Nb and 1 Si": 9, "Si to 1 Si": 4, "Si to 2 Nb and 2 Si": 2, "Si to 1 Nb and 3 Si": 2, "Si to 1 Nb and 2 Si": 2, "Si to 2 Nb and 1 Si": 1, "Si to 2 Si": 1}, "contacts_of_bonding_length_between_copies": {"Si–Si": 29}}, "known_errors": ["Against 9 binding energies of H, O and small molecules on Ru, Rh and Ir, derived from measurements, the mean absolute error was 0.33 eV (29% of the mean size) in rev-vdW-DF2, 0.49 (43%) in r²SCAN+rVV10, 0.33 (29%) in optB88-vdW and 0.29 (25%) in RPBE. In rev-vdW-DF2, all of them were too strong. RPBE's error is mostly that of NH₃ and two alkanes, which it binds too weakly or not at all. In rev-vdW-DF2, 7 differences between them of over 0.2 eV (0.61 on average) were 25% off, and 100% had the right sign. So rev-vdW-DF2 missed our pass mark (0.2 eV and 25%, with differences under 50% off and 85% right in sign). Trends between faces are barely tested. No measured case had a halogen, a precursor or a large ligand, or was on Mo or a compound.", "That check is of clean faces. Among spectators only two values were checked, water's binding among O on Ru and CO's barrier to burning among O on Rh (with 0.44 of a layer, against the measured 0.5), and the mean absolute error was 0.18 eV (20% of the mean size) in rev-vdW-DF2, 0.33 (37%) in r²SCAN+rVV10, 0.18 (21%) in optB88-vdW and 0.27 (30%) in RPBE. These are too few for a pass.", "A lower arrangement may exist. A fragment that is no step's reactant has seldom had such a start.", "Of 161 random states and tops on covered faces, a search twice as long from another seed found one lower by over 0.1 eV for 29 (18%), by 1.12 eV at most, and only a higher one for 25. It found one for 1 of the 2 that had none.", "In 14 random cases with no spin in the narrower cells, VASP's r²SCAN+rVV10 gave the saddles' heights over their two ends within 0.008 eV of this program's on average (1.0% of their mean size), and 0.04 eV at worst."], "search": "The learned potential PET-MAD relaxed 40 starts, and then 16 changes to the lowest. Another learned potential relaxed the lowest again, with more starts. DFT relaxed 5 of the proposed structures.", "reaction": "SiH4(g) + HCl(g) → SiH2Cl* + 1.5 H2(g)", "its_energy_eV": {"covered": {"rev-vdW-DF2": -1.56, "r²SCAN+rVV10": -1.72, "optB88-vdW": -1.72, "RPBE": -1.14, "range": "0.58 eV, 38% of their mean size (0.16 eV without RPBE)", "signs": "agree"}, "clean": {"rev-vdW-DF2": -1.79, "r²SCAN+rVV10": -1.85, "optB88-vdW": -1.6, "RPBE": -1.02}}, "rise_from_the_clean_face_eV": {"rev-vdW-DF2": 0.23, "r²SCAN+rVV10": 0.13, "optB88-vdW": -0.12, "RPBE": -0.12, "range": "0.35 eV, 233% of their mean size (0.35 eV without RPBE)", "signs": "differ"}, "in_rev-vdW-DF2": {"bonded": "Si to 1 Si", "bonded_on_the_clean_face": "Si to 2 Nb and 2 Si; H to 1 Nb (×2)", "bonds_to_the_slab_Å": {"Si1–Si(l)": [2.35]}, "own_bonds_Å": {"Si1–H2": 1.49, "Si1–H3": 1.49, "Si1–Cl4": 2.09}, "bader_charge_e": -0.09, "bader_charges_e": {"Si1": 1.94, "H2": -0.64, "H3": -0.64, "Cl4": -0.75}, "work_function_eV": {"the_layer_alone": 4.68, "with_it": 4.86}, "wavenumbers_cm-1": "21 29 66 108 293 450 498 651 764 901 2136 2156", "structure_Å": "Si1 0.00 0.00 4.78; H2 -1.43 0.33 5.04; H3 0.35 -1.27 5.48; Cl4 1.16 1.52 5.61; Si(l) 0.49 0.01 2.48"}, "doubts": ["Some of these results are doubtful; see the notes after them."], "notes_on_the_results": {"doubts": ["SiH2Cl* moves an atom of the slab or the layer by 1.19 Å, so it doesn't simply lie on the face as that was cut."]}, "run_times": ["a search for a fragment's layers with the learned potential PET-MAD (120 atoms): 4,608 s on 16 vCPUs (AMD EPYC).", "anneals by molecular dynamics, and relaxations with a learned potential, and not DFT (108 atoms): 109 s on one shared H100.", "relaxations with a learned potential, and not DFT, 2 runs (108 to 112 atoms): 1 to 5 s each on one shared H100.", "rev-vdW-DF2 relaxation of a slab in our DFT code, 10 runs (108 to 112 atoms): 69 to 261 s each on 16 vCPUs (AMD EPYC).", "rev-vdW-DF2 single point on a slab in our DFT code, with a search for lower electronic states, 4 runs (108 to 112 atoms): 25 to 252 s each on 16 vCPUs (AMD EPYC).", "a search for a fragment's poses with the learned potential PET-MAD (112 atoms): 223 s on 16 vCPUs (AMD EPYC).", "r²SCAN+rVV10 single point on a slab in our DFT code, with a search for lower electronic states, 2 runs (108 to 112 atoms): 515 to 526 s each on 16 vCPUs (Intel Xeon).", "optB88-vdW single point on a slab in our DFT code, with a search for lower electronic states, 2 runs (108 to 112 atoms): 58 to 140 s each on 16 vCPUs (AMD EPYC, Intel Xeon).", "RPBE single point on a slab in our DFT code, with a search for lower electronic states, 2 runs (108 to 112 atoms): 52 to 109 s each on 16 vCPUs (AMD EPYC, Intel Xeon).", "rev-vdW-DF2 force constants of an adsorbate by finite differences in our DFT code (112 atoms): 388 s on 16 vCPUs (AMD EPYC)."]}